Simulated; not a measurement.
{"formula": "TlPu3O9", "space_group": "Cmmm", "property": "relaxed structure and formation energy", "method": {"name": "r²SCAN", "program": "dft", "known_error": "On compounds of Pa to Cm in our tests, with or without rVV10, it missed over 50 measured formation enthalpies by 0.07 to 0.08 eV per atom and 147 volumes by 2.2% on average."}, "notes": ["A learned potential took the relaxation's first steps, and DFT finished it. No distortion of lower symmetry was looked for, except any that an order of spins or orbitals brings, so the crystal may be unstable against one.", "In our tests the cohesive energies of Th to Cm missed by up to 1 eV per atom.", "Without spin–orbit coupling, which lowers free atoms of Tl, Pb, Bi and Po, the cohesive energy is too high.", "The density takes Pu's mass number as 244.", "A label such as Pu1 counts that element's sites, in the structure's order.", "The formation energy is relative to hcp Tl, distorted δ-Pu (not its usual form, antiferromagnetic in r²SCAN, unlike the real metal) and O₂ molecules.", "A partly filled 5f shell has several states in r²SCAN, and a calculation can end in one that is up to 0.1 eV per atom above the lowest, with another gap and another ranking of the magnetic orders. An order of the 5f electrons can distort a crystal far more here than it really does: in our tests it strained a cubic one by 3.5%.", "The moments on plutonium are the spins alone, without the orbital moment, which opposes the spin and is usually as large or larger. The real moments on plutonium, and their order, may be quite different, or they may vanish.", "Plutonium has no stable isotope, so this crystal is radioactive.", "r²SCAN can choose the wrong magnetic order, or give one to a crystal that really has none."], "structure": {"cell": {"a": 7.817, "b": 13.982, "c": 4.121}, "sites": [["Tl", "2a", 0, 0, 0], ["Pu", "2c", 0.5, 0, 0.5], ["Pu", "4f", 0.25, 0.25, 0.5], ["O", "2b", 0.5, 0, 0], ["O", "4e", 0.25, 0.25, 0], ["O", "4j", 0, 0.1976, 0.5], ["O", "8q", 0.1801, 0.4037, 0.5]], "relaxed_in": "r²SCAN", "before_relaxation": {"source": "a calculated one from the Alexandria database", "space_group": "P6/mmm", "cell": {"a": 7.973, "c": 4.133}, "sites": [["Tl", "1a", 0, 0, 0], ["Pu", "3g", 0.5, 0, 0.5], ["O", "3f", 0.5, 0, 0], ["O", "6m", 0.2056, 0.4112, 0.5]]}}, "values": {"formation_energy_eV_per_atom": -2.455, "cohesive_energy_eV_per_atom": 5.33, "band_gap_eV": 0.76, "gap_is_direct": false, "least_direct_gap_eV": 0.84, "density_g_per_cm3": 7.97, "volume_Å3_per_atom": 17.32, "magnetic_order": "antiferromagnetic", "kind_of_order_is_decided_in_this_method": true, "net_moment_μB_per_formula_unit": 0.0, "dimensions_of_bonding": 3, "is_polar": false, "nearest_neighbours_Å": {"Pu–O": 1.95, "Tl–O": 3.45}, "neighbours": {"Tl": "18 O at 3.45 to 4.00 Å", "Pu1": "6 O (4 at 1.95 and 2 at 2.06 Å) [PuO₆ octahedron]", "Pu2": "6 O (2 at 2.06, 2 at 2.09 and 2 at 2.22 Å) [PuO₆ octahedron, angles 84 to 96°]", "O1": "2 Pu at 2.06 Å (180° apart) and 2 Tl at 3.91 Å", "O2": "2 Pu at 2.06 Å (180° apart)", "O3": "2 Pu at 2.09 Å (139° apart) and 2 Tl at 3.45 Å", "O4": "2 Pu at 1.95 and 2.22 Å (148° apart) and 2 Tl at 3.51 Å"}, "shortest_distances_of_other_pairs_Å": {"Pu–Pu": 3.91}}, "notes_on_the_results": {"notes": ["The crystal's relaxation began in space group P6/mmm with 13 atoms in the primitive cell, and didn't keep that symmetry.", "Through its 18 O, Tl shares faces with 2 Tl and 12 Pu, and corners with 6 Tl. Through its 6 O, each Pu shares faces with 4 Tl, and corners with 6 Pu (Pu–O–Pu 139 to 180°).", "No energy above the hull was calculated in this method.", "Its gap is called direct or indirect in the zone of the magnetic cell, which is twice as large as the crystal's primitive cell and folds its bands. r²SCAN puts the filled 5f levels of plutonium too high and the empty ones too low, so the real gap may be much wider than r²SCAN's, as it was by 1.5 to 2 eV in our tests of three dioxides. The calculation leaves out spin–orbit coupling, which may narrow or close its gap. In our tests on 202 insulators with thallium, it took 0.15 eV off the gap in the median, and up to 1.0.", "The f electrons can settle in several states here, and a plain start needn't reach the lowest. So after a first relaxation and search of the magnetic orders, the DFT code searched for it, on coarse settings and with no symmetry imposed. The r²SCAN structure and order were then found again, starting from that search's orbitals, which may have less symmetry than the structure that is given. A lower state may still exist, as in a larger cell. Each search of the orbitals was also tried with a negligible U, of 10⁻⁶ eV, which can change where it ends. The crystal isn't compared with competing phases, since their orbitals weren't searched in that way. The ground state wasn't run with spin–orbit coupling, since such a run can't be started from chosen orbitals here."]}, "run_times": {"relaxation_and_ground_state": ["The learned potential PET-OMat, first guess at the structure, which DFT may not use (13 atoms): 7 s on 4 vCPUs (AMD EPYC).", "r²SCAN single point, 20 runs: from 25 s (13 atoms, 54 k-points, spin-polarised) to 17 min (13 atoms, 192 k-points, spin-polarised) on 4 vCPUs (Intel Xeon), summing to 2.0 h.", "r²SCAN single point, 11 runs (spin-polarised): from 11 s (26 atoms, 100 k-points, light settings) to 3.6 min (26 atoms, 144 k-points, light settings) on 16 vCPUs, summing to 14 min.", "r²SCAN single point (13 atoms, 105 k-points, spin-polarised): 1.8 min on 8 vCPUs (Intel Xeon).", "r²SCAN relaxation, 9 runs (spin-polarised): from 42 s (13 atoms, 588 k-points, 3 steps) to 15 min (26 atoms, 90 k-points, 2 steps) on 16 vCPUs, summing to 38 min.", "r²SCAN relaxation, 6 runs: from 2.0 min (13 atoms, 168 k-points, 5 steps) to 54 min (26 atoms, 45 k-points, spin-polarised, 6 steps) on 4 vCPUs (Intel Xeon), summing to 1.7 h.", "r²SCAN search for the lowest filling of the orbitals, 2 runs (13 atoms, 12 k-points, spin-polarised, light settings): 2.0 to 2.4 min each on 8 vCPUs (Intel Xeon).", "r²SCAN search for the lowest filling of the orbitals, 4 runs (spin-polarised, light settings): from 2.2 min (13 atoms, 12 k-points) to 11 min (26 atoms, 8 k-points) on 4 vCPUs (Intel Xeon), summing to 23 min.", "r²SCAN single point with band energies (26 atoms, 90 k-points, bands at 111 k-points, spin-polarised): 5.1 min on 16 vCPUs (Intel Xeon).", "r²SCAN single point with band energies, 2 runs (26 atoms, 90 k-points, spin-polarised): 22 min (bands at 15 k-points) and 28 min (bands at 25 k-points) on 4 vCPUs (Intel Xeon).", "Together these used 36 vCPU-hours."]}}